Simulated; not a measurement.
{"formula": "BaAgSbSe3", "space_group": "P2_1/m", "property": "spin–orbit splittings at the band edges", "method": {"name": "r²SCAN with spin–orbit coupling", "program": "dft", "known_error": "In our tests on 11 semiconductors with no atom heavier than tellurium, r²SCAN's split-off energies were typically 5% under the measured ones (in Carrier and Wei, arXiv:cond-mat/0403409), while its gaps are usually too narrow, and its spin splittings have had only one test against measurement (Sakano et al., arXiv:1205.3005)."}, "notes": ["The bands, and so the gap, were made self-consistent with spin–orbit coupling, with no atom moved.", "The crystal has an inversion, which with time reversal keeps every level twofold, so no band's spins are split.", "Coordinates of k are in the reciprocal axes of the conventional cell.", "The remaining notes are on the crystal's structure and ground state.", "r²SCAN+rVV10 puts Cu's and Ag's filled d levels too high, so such a compound's gap is typically 0.6 to 1.1 eV too narrow, and can close."], "caution": "The crystal's structure or ground state is in some doubt; see the notes after the results.", "values": {"r²SCAN_gap_without_the_coupling_eV": 0.9, "r²SCAN_gap_with_the_coupling_eV": 0.82, "valence_top_at": "Γ", "conduction_bottom_at": "zone-boundary point k = (0.5, 0, −0.5)", "valence_spin_splitting_meV": 0, "valence_spin_splitting_coefficient_α_eV_Å": 0, "conduction_spin_splitting_meV": 0, "conduction_spin_splitting_coefficient_α_eV_Å": 0}, "structure": {"cell": {"a": 8.476, "b": 4.279, "c": 9.525, "beta": 106.27}, "sites": [["Ag", "2e", 0.0849, 0.25, 0.0901], ["Ba", "2e", 0.2125, 0.25, 0.7607], ["Sb", "2e", 0.6812, 0.25, 0.6463], ["Se", "2e", 0.0992, 0.25, 0.3807], ["Se", "2e", 0.5499, 0.25, 0.3465], ["Se", "2e", 0.7446, 0.25, 0.9718]], "relaxed_in": "r²SCAN+rVV10", "starting_structure": "a calculated one from the Alexandria database"}, "ground_state": {"method": "r²SCAN+rVV10", "program": "dft", "energy_above_hull_meV_per_atom": 39, "magnetic_order": "none"}, "notes_on_the_results": {"notes": ["Without the coupling, neither edge is a threefold level that lies clear of the other bands, so no split-off energy is given.", "The remaining notes are on the crystal's structure and ground state.", "Another structure of this formula, one built by analogy with a form of BaAgSbS₃, in space group C2/c, lies 33 meV per atom below the crystal."]}, "run_times": {"this_property": ["r²SCAN single point, 2 runs (12 atoms): 11 s (32 k-points) and 23 s (120 k-points) on 4 vCPUs (AMD EPYC).", "r²SCAN single point with band energies (12 atoms, 72 k-points, bands at 137 k-points): 20 s on 16 vCPUs (Intel Xeon).", "r²SCAN single point with band energies (12 atoms, 72 k-points, bands at 10 k-points): 19 s on 4 vCPUs (AMD EPYC).", "r²SCAN+SOC single point with band energies (12 atoms, 48 k-points, with a search for the band edges over many further k-points): 19 s on 16 vCPUs (AMD EPYC).", "Together these used 14 vCPU-minutes."]}}